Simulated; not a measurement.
{"formula": "TaSb2", "space_group": "C2/m", "property": "Seebeck coefficient against doping and temperature", "of": {"carriers": "electrons"}, "method": {"name": "Boltzmann equation at a constant relaxation time, on r²SCAN's bands with spin–orbit coupling", "program": "The DFT code and BoltzTraP2 26.3.1", "known_error": "In our tests on six undoped semimetals at 300 K, it had the wrong sign in four, and missed the measured coefficients by 9 to 177 μV/K. In later tests with the DFT code on ScAs and WSi₂, whose bands overlap by over 1 eV, it had the right signs, and missed their small coefficients by up to 7 μV/K. Our only test on a doped crystal whose bands overlap by over 0.1 eV in r²SCAN was Cu₃SbSe₄, which is really a semiconductor, and there it missed measured coefficients by up to 340 μV/K."}, "notes": ["BoltzTraP2 interpolated the bands from 590 k-points that symmetry leaves distinct, and misses further points near the edges by about 2 meV.", "Each mass is that of one parabolic band with as many electrons and the same conductivity or Seebeck coefficient. Those are of the electrons alone, and count the undoped crystal's own among them.", "The values without an axis are for grains of all orientations side by side. In so low a symmetry the axes are the conductivity's principal ones, which are found anew at each doping and temperature.", "While one sign of carrier conducts, the coefficient depends on how the relaxation time changes with energy, and not on its length. The second set of values has scattering in proportion to the density of states, which in doped crystals missed measurements by more, nearly always falling short, and sometimes had the wrong sign. Among undoped semimetals it had the measured sign in CoSi, NbP, NbAs, TaAs and ScAs, but on r²SCAN's bands not in Fe₂VAl.", "Doping only moves the Fermi level in the static crystal's bands, which is crude at 10²¹ per cm³. Phonon drag and polarons are left out, and whether the crystal can be so doped or so heated isn't calculated."], "caution": "Some of these results are doubtful; see the notes after them.", "structure": {"cell": {"a": 10.271, "b": 3.69, "c": 8.356, "beta": 120.48}, "sites": [["Ta", "4i", 0.151, 0, 0.1893], ["Sb", "4i", 0.1483, 0, 0.5347], ["Sb", "4i", 0.4048, 0, 0.11]], "relaxed_in": "r²SCAN", "starting_structure": "a calculated one from the Materials Project"}, "values": {"net_doping_per_cm3": [1e+18, 1e+19, 1e+20, 1e+21], "seebeck_coefficient_microvolt_per_K": {"300 K": [-12, -12, -19, -27], "600 K": [-23, -23, -31, -45], "900 K": [-26, -27, -34, -55]}, "seebeck_coefficient_with_scattering_by_density_of_states_microvolt_per_K": {"300 K": [-17, -18, -24, 3], "600 K": [-23, -23, -28, -6], "900 K": [-19, -19, -22, -10]}, "seebeck_coefficient_by_axis_microvolt_per_K": {"best conducting": {"300 K": [-11, -12, -18, -27], "600 K": [-25, -26, -34, -46], "900 K": [-35, -35, -43, -59]}, "second": {"300 K": [-11, -11, -17, -25], "600 K": [-19, -19, -26, -41], "900 K": [-21, -21, -27, -48]}, "third": {"300 K": [-15, -16, -25, -28], "600 K": [-25, -25, -34, -49], "900 K": [-21, -22, -29, -57]}}, "conductivity_over_relaxation_time_1e18_per_ohm_m_s": {"300 K": [31, 31, 33, 68], "600 K": [36, 36, 37, 65], "900 K": [42, 42, 43, 63]}, "conductivity_over_relaxation_time_by_axis_1e18_per_ohm_m_s": {"best conducting": {"300 K": [40, 40, 41, 87], "600 K": [43, 44, 45, 82], "900 K": [48, 48, 50, 78]}, "second": {"300 K": [35, 35, 36, 68], "600 K": [39, 39, 40, 66], "900 K": [44, 44, 45, 64]}, "third": {"300 K": [20, 20, 21, 48], "600 K": [26, 26, 27, 48], "900 K": [32, 32, 33, 48]}}, "undoped_seebeck_coefficient_microvolt_per_K": {"300 K": -12, "600 K": -23, "900 K": -26}, "undoped_seebeck_coefficient_with_scattering_by_density_of_states_microvolt_per_K": {"300 K": -17, "600 K": -23, "900 K": -19}, "undoped_seebeck_coefficient_by_axis_microvolt_per_K": {"best conducting": {"300 K": -11, "600 K": -25, "900 K": -35}, "second": {"300 K": -11, "600 K": -18, "900 K": -21}, "third": {"300 K": -15, "600 K": -24, "900 K": -21}}, "undoped_conductivity_over_relaxation_time_1e18_per_ohm_m_s": {"300 K": 31, "600 K": 36, "900 K": 42}, "undoped_conductivity_over_relaxation_time_by_axis_1e18_per_ohm_m_s": {"best conducting": {"300 K": 40, "600 K": 43, "900 K": 48}, "second": {"300 K": 35, "600 K": 39, "900 K": 44}, "third": {"300 K": 20, "600 K": 26, "900 K": 32}}, "undoped_carriers_of_each_sign_per_cm3": {"300 K": 2.3e+20, "600 K": 2.8e+20, "900 K": 3.6e+20}, "fermi_level_above_the_conduction_band_bottom_eV": {"300 K": [0.22, 0.22, 0.24, 0.42], "600 K": [0.22, 0.22, 0.24, 0.41], "900 K": [0.22, 0.22, 0.24, 0.39]}, "conductivity_mass_in_electron_masses": {"300 K": [0.32, 0.32, 0.32, 0.42], "600 K": [0.34, 0.34, 0.35, 0.45], "900 K": [0.39, 0.39, 0.39, 0.5]}, "seebeck_mass_in_electron_masses": {"300 K": [0.82, 0.83, 0.87, 0.91], "600 K": [0.83, 0.84, 0.86, 0.88], "900 K": [0.85, 0.85, 0.86, 0.87]}, "highest_power_factor_over_relaxation_time_1e10_W_per_m_K2_s": {"300 K": 5.4, "600 K": 14, "900 K": 19}, "doping_at_that_power_factor_per_cm3": {"300 K": 7e+20, "600 K": 8e+20, "900 K": 1e+21}, "seebeck_coefficient_at_that_power_factor_microvolt_per_K": {"300 K": -31, "600 K": -49, "900 K": -55}, "overlap_of_these_bands_eV": 0.36}, "ground_state": {"method": "r²SCAN", "program": "dft", "energy_above_hull_meV_per_atom": 0, "magnetic_order": "none"}, "notes_on_the_results": {"notes": ["The undoped crystal's own electrons and holes change the coefficient by 10 μV/K or more up to 10²⁰ per cm³ at 300 K, up to 10²⁰ at 600 K and up to 10²¹ at 900 K, and the second set's often at heavier doping and lower temperature too. Those values hang on the overlap, and on giving electrons and holes the same relaxation time. HSE06 gives these bands no gap.", "The bands have an overlap of 0.36 eV, against an overlap of 0.38 eV without spin–orbit coupling. A narrow gap or an overlap can change much with the method, and these results with it.", "Within 0.3 eV of their bottom, the conduction bands have minima at a point near k = (0.94, 0.14, −0.42) (4 valleys), at a point near k = (0.01, 0.06, −0.5) (2 valleys, 0.18 eV higher) and at a point near k = (1, 0.15, 0) (2 valleys, 0.20 eV higher). Here k is in the reciprocal axes of the conventional cell. Valleys with a barrier of under 15 meV between them count as one.", "If the real crystal has a gap, even HSE06 may leave it too narrow or closed, since the structure was relaxed without one, which can move the bonds that set it.", "The undoped values hang on the overlap, and the coefficient above all on the assumption that electrons and holes have the same relaxation time.", "The highest power factor is sought among the dopings of 10¹⁷ to 10²¹ per cm³ that give the coefficient the carriers' own sign, and leave the Fermi level within 0.5 eV of the overlap. At 900 K it is still rising at one of those limits. At 300, 600 and 900 K its coefficient is under 100 μV/K in size, so the carriers' own conduction of heat would leave a poor thermoelectric."]}, "run_times": {"this_property": ["r²SCAN+SOC single point with band energies, 3 runs (6 atoms, 400 k-points): from 21 s (bands at 88 k-points) to 42 s (bands at 263 k-points) on 16 vCPUs (AMD EPYC), summing to 99 s.", "BoltzTraP2, band interpolation and Boltzmann transport (6 atoms, 7 bands, 590 irreducible k-points): 6 s on 4 vCPUs (AMD EPYC).", "BoltzTraP2, band interpolation and search for valleys (6 atoms, 7 bands, 590 irreducible k-points): 5 s on 4 vCPUs (AMD EPYC).", "Together these used 27 vCPU-minutes."]}}